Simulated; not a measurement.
{"series": "The ions of MoCl₂₋ₙBrₙ, in the gas", "what_changes": "the number of Cl ligands that Br replaces, n", "about": "These values are gathered from the members' own records, and the series may have further members that aren't given here. A pair of members is compared in the methods that have both. The methods disagree on it if two put it in opposite orders, each by more than any stated margin, and it's otherwise too close to tell if one is within that margin. Signs are counted likewise. A percentage is null where the mean size is within the margin. Agreement between methods doesn't show that they're right.", "quantities": [{"quantity": "the vertical ionisation energy, in eV", "methods_and_checks": ["Single points in PySCF, in a triple-zeta basis with diffuse functions (quadruple zeta for CCSD(T)), on ωB97X-D3(BJ) structures, with a shared spin–orbit shift and, unless the value is vertical, zero-point energy. A member may never have been made. The check that follows covers only the members that are marked as within it. On 24 measured vertical ionisation energies of transition metals' compounds (d⁰ and d¹⁰ halides and oxides, metallocenes and two carbonyls), ωB97M-V is off by a mean of 0.22 eV (2.3%), which passes the limit of 5% that was set beforehand, as do its trends."], "members": [{"member": "MoCl2", "ωB97M-V": 8.88, "PBE0-D3(BJ)": 8.83, "r²SCAN-D4": 8.67, "B2GP-PLYP-D3(BJ)": 8.73, "CCSD(T)": 8.78}, {"member": "MoClBr", "ωB97M-V": 8.8, "PBE0-D3(BJ)": 8.69, "r²SCAN-D4": 8.53, "B2GP-PLYP-D3(BJ)": 8.59, "CCSD(T)": 8.65}, {"member": "MoBr2", "ωB97M-V": 8.71, "PBE0-D3(BJ)": 8.57, "r²SCAN-D4": 8.4, "B2GP-PLYP-D3(BJ)": 8.45, "CCSD(T)": 8.53}], "agreement": {"margin": 0.05, "all methods": {"on_each_member's_sign": {"agree": 3, "disagree": 0}, "on_each_pair's_order": {"agree": 3, "disagree": 0}}, "PBE0-D3(BJ) against ωB97M-V": {"on_each_member's_sign": {"agree": 3, "disagree": 0}, "on_each_pair's_order": {"agree": 3, "disagree": 0}, "mean_difference": -0.1, "mean_absolute_difference_as_percent_of_the_mean_size": 1.1, "mean_absolute_difference_in_changes_between_members_as_percent_of_their_mean_size": 52.9}, "r²SCAN-D4 against ωB97M-V": {"on_each_member's_sign": {"agree": 3, "disagree": 0}, "on_each_pair's_order": {"agree": 3, "disagree": 0}, "mean_difference": -0.263, "mean_absolute_difference_as_percent_of_the_mean_size": 3.0, "mean_absolute_difference_in_changes_between_members_as_percent_of_their_mean_size": 58.8}, "B2GP-PLYP-D3(BJ) against ωB97M-V": {"on_each_member's_sign": {"agree": 3, "disagree": 0}, "on_each_pair's_order": {"agree": 3, "disagree": 0}, "mean_difference": -0.207, "mean_absolute_difference_as_percent_of_the_mean_size": 2.3, "mean_absolute_difference_in_changes_between_members_as_percent_of_their_mean_size": 64.7}, "CCSD(T) against ωB97M-V": {"on_each_member's_sign": {"agree": 3, "disagree": 0}, "on_each_pair's_order": {"agree": 3, "disagree": 0}, "mean_difference": -0.143, "mean_absolute_difference_as_percent_of_the_mean_size": 1.6, "mean_absolute_difference_in_changes_between_members_as_percent_of_their_mean_size": 47.1}}}, {"quantity": "the adiabatic ionisation energy, in eV", "methods_and_checks": ["Single points in PySCF, in a triple-zeta basis with diffuse functions (quadruple zeta for CCSD(T)), on ωB97X-D3(BJ) structures, with a shared spin–orbit shift and, unless the value is vertical, zero-point energy. A member may never have been made. Each ion has the lowest form that any start reached. Other isomers weren't searched for, and may lie lower. The check that follows covers only the members that are marked as within it. On 23 measured adiabatic ionisation energies of transition metals' compounds (small oxides, carbonyls, Cp compounds and three monofluorides), ωB97M-V is off by a mean of 0.22 eV (2.9%), which passes the limit of 5% that was set beforehand, as do its trends."], "members": [{"member": "MoCl2", "ωB97M-V": 8.69, "PBE0-D3(BJ)": 8.64, "r²SCAN-D4": 8.52, "B2GP-PLYP-D3(BJ)": 8.56, "CCSD(T)": 8.62}, {"member": "MoClBr", "ωB97M-V": 8.61, "PBE0-D3(BJ)": 8.53, "r²SCAN-D4": 8.41, "B2GP-PLYP-D3(BJ)": 8.43, "CCSD(T)": 8.52}, {"member": "MoBr2", "ωB97M-V": 8.54, "PBE0-D3(BJ)": 8.42, "r²SCAN-D4": 8.3, "B2GP-PLYP-D3(BJ)": 8.31, "CCSD(T)": 8.42}], "agreement": {"margin": 0.05, "all methods": {"on_each_member's_sign": {"agree": 3, "disagree": 0}, "on_each_pair's_order": {"agree": 3, "disagree": 0}}, "PBE0-D3(BJ) against ωB97M-V": {"on_each_member's_sign": {"agree": 3, "disagree": 0}, "on_each_pair's_order": {"agree": 3, "disagree": 0}, "mean_difference": -0.0833, "mean_absolute_difference_as_percent_of_the_mean_size": 1.0, "mean_absolute_difference_in_changes_between_members_as_percent_of_their_mean_size": 46.7}, "r²SCAN-D4 against ωB97M-V": {"on_each_member's_sign": {"agree": 3, "disagree": 0}, "on_each_pair's_order": {"agree": 3, "disagree": 0}, "mean_difference": -0.203, "mean_absolute_difference_as_percent_of_the_mean_size": 2.4, "mean_absolute_difference_in_changes_between_members_as_percent_of_their_mean_size": 46.7}, "B2GP-PLYP-D3(BJ) against ωB97M-V": {"on_each_member's_sign": {"agree": 3, "disagree": 0}, "on_each_pair's_order": {"agree": 3, "disagree": 0}, "mean_difference": -0.18, "mean_absolute_difference_as_percent_of_the_mean_size": 2.1, "mean_absolute_difference_in_changes_between_members_as_percent_of_their_mean_size": 66.7}, "CCSD(T) against ωB97M-V": {"on_each_member's_sign": {"agree": 3, "disagree": 0}, "on_each_pair's_order": {"agree": 3, "disagree": 0}, "mean_difference": -0.0933, "mean_absolute_difference_as_percent_of_the_mean_size": 1.1, "mean_absolute_difference_in_changes_between_members_as_percent_of_their_mean_size": 33.3}}}, {"quantity": "the adiabatic electron affinity, in eV", "methods_and_checks": ["Single points in PySCF, in a triple-zeta basis with diffuse functions (quadruple zeta for CCSD(T)), on ωB97X-D3(BJ) structures, with a shared spin–orbit shift and, unless the value is vertical, zero-point energy. A member may never have been made. Each ion has the lowest form that any start reached. Other isomers weren't searched for, and may lie lower. The check that follows covers only the members that are marked as within it. On 36 measured adiabatic electron affinities of transition metals' compounds (mostly oxides and carbonyls, with only two halides), ωB97M-V is off by a mean of 0.20 eV (9.8%), which passes the limit of 12% that was set beforehand, as do its trends."], "members": [{"member": "MoCl2", "ωB97M-V": 2.35, "PBE0-D3(BJ)": 2.38, "r²SCAN-D4": 2.34, "B2GP-PLYP-D3(BJ)": 2.36, "CCSD(T)": 2.45}, {"member": "MoClBr", "ωB97M-V": 2.47, "PBE0-D3(BJ)": 2.49, "r²SCAN-D4": 2.44, "B2GP-PLYP-D3(BJ)": 2.46, "CCSD(T)": 2.57}, {"member": "MoBr2", "ωB97M-V": 2.59, "PBE0-D3(BJ)": 2.59, "r²SCAN-D4": 2.54, "B2GP-PLYP-D3(BJ)": 2.56, "CCSD(T)": 2.68}], "agreement": {"margin": 0.05, "all methods": {"on_each_member's_sign": {"agree": 3, "disagree": 0}, "on_each_pair's_order": {"agree": 3, "disagree": 0}}, "PBE0-D3(BJ) against ωB97M-V": {"on_each_member's_sign": {"agree": 3, "disagree": 0}, "on_each_pair's_order": {"agree": 3, "disagree": 0}, "mean_difference": 0.0167, "mean_absolute_difference_as_percent_of_the_mean_size": 0.7, "mean_absolute_difference_in_changes_between_members_as_percent_of_their_mean_size": 12.5}, "r²SCAN-D4 against ωB97M-V": {"on_each_member's_sign": {"agree": 3, "disagree": 0}, "on_each_pair's_order": {"agree": 3, "disagree": 0}, "mean_difference": -0.03, "mean_absolute_difference_as_percent_of_the_mean_size": 1.2, "mean_absolute_difference_in_changes_between_members_as_percent_of_their_mean_size": 16.7}, "B2GP-PLYP-D3(BJ) against ωB97M-V": {"on_each_member's_sign": {"agree": 3, "disagree": 0}, "on_each_pair's_order": {"agree": 3, "disagree": 0}, "mean_difference": -0.01, "mean_absolute_difference_as_percent_of_the_mean_size": 0.7, "mean_absolute_difference_in_changes_between_members_as_percent_of_their_mean_size": 16.7}, "CCSD(T) against ωB97M-V": {"on_each_member's_sign": {"agree": 3, "disagree": 0}, "on_each_pair's_order": {"agree": 3, "disagree": 0}, "mean_difference": 0.0967, "mean_absolute_difference_as_percent_of_the_mean_size": 3.9, "mean_absolute_difference_in_changes_between_members_as_percent_of_their_mean_size": 4.2}}}, {"quantity": "the peak of the total cross section for ionisation by electrons, in Å²", "methods_and_checks": ["The binary-encounter-Bethe (BEB) model, on PySCF's Hartree–Fock orbitals with its threshold moved to DFT's ionisation energy, or on G₀W₀'s levels from ωB97X-D3(BJ). Both have core potentials beyond Ne. On 1 measured peak cross section of a transition metal's compound, BEB on Hartree–Fock's levels is off by 0.30 Å² (2.0%), but that is too few to judge."], "members": [{"member": "MoCl2", "BEB on Hartree–Fock's levels": 11.1, "BEB on G₀W₀'s levels": 12.7}, {"member": "MoClBr", "BEB on Hartree–Fock's levels": 11.9, "BEB on G₀W₀'s levels": 13.7}, {"member": "MoBr2", "BEB on Hartree–Fock's levels": 12.8, "BEB on G₀W₀'s levels": 14.6}], "agreement": {"BEB on G₀W₀'s levels against BEB on Hartree–Fock's levels": {"on_each_member's_sign": {"agree": 3, "disagree": 0}, "on_each_pair's_order": {"agree": 3, "disagree": 0}, "mean_difference": 1.73, "mean_absolute_difference_as_percent_of_the_mean_size": 14.5, "mean_absolute_difference_in_changes_between_members_as_percent_of_their_mean_size": 11.8}}}, {"quantity": "the mean static electronic polarisability, in Å³", "methods_and_checks": ["ωB97M-V without its VV10 term, in PySCF, with all electrons in x2c-TZVPPall and diffuse functions. The polarisability is the electronic part alone, from the dipole in small static fields. The check that follows covers only the members that are marked as within it. On 16 measured polarisabilities (of hydrides, halides, three metallocenes and OsO4), ωB97M-V is off by a mean of 0.31 Å³ (3.6%), which passes the limit of 6% that was set beforehand, as do its trends."], "members": [{"member": "MoCl2", "ωB97M-V": 10.7}, {"member": "MoClBr", "ωB97M-V": 11.9}, {"member": "MoBr2", "ωB97M-V": 13.2}]}]}